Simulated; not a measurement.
{"formula": "Na2LiAlF6", "space_group": "P2_1/c", "property": "Bader charges", "method": {"name": "r²SCAN, with Bader's analysis of the density", "program": "our DFT code", "known_error": "In our tests on over 100 crystals, our DFT code's and VASP's mean charges of an element differed by 0.01 e in the median, and by about 0.3 e at most, in perchlorates, where our DFT code's match a calculation with all the electrons."}, "notes": ["A Bader charge is not an oxidation state: in a salt it's usually smaller, and in an alloy it also counts how the atoms share the space.", "Our own script averages the atoms' charges, and gives any maximum of the density on a bond between two like atoms of a non-metal or metalloid to those atoms.", "The remaining notes are on the crystal's structure and ground state.", "The gap of a halide in r²SCAN is typically 25 to 35% too narrow, by our tests."], "caution": "The crystal's structure or ground state is in some doubt; see the notes after the results.", "values": {"mean_charges_e": {"Na": 0.91, "Li": 0.92, "Al": 2.63, "F": -0.9}, "mean_basin_volumes_Å3": {"Na": 7.9, "Li": 2.9, "Al": 3.0, "F": 13.6}}, "structure": {"cell": {"a": 5.222, "b": 5.338, "c": 9.063, "beta": 125.05}, "sites": [["Na", "4e", 0.239, 0.0468, 0.7497], ["Li", "2a", 0, 0, 0], ["Al", "2d", 0.5, 0, 0.5], ["F", "4e", 0.1816, 0.1935, 0.4605], ["F", "4e", 0.2674, 0.7225, 0.457], ["F", "4e", 0.3432, 0.0217, 0.2636]], "relaxed_in": "r²SCAN", "starting_structure": "a measured one from the Crystallography Open Database"}, "ground_state": {"method": "r²SCAN", "program": "our DFT code", "energy_above_hull_meV_per_atom": 0, "magnetic_order": "none"}, "notes_on_the_results": {"notes": ["The remaining notes are on the crystal's structure and ground state.", "Learned potentials relaxed some other structures of this formula and put them higher, and DFT didn't calculate them, so one may still be lower."]}, "run_times": {"this_property": ["Our DFT code, r²SCAN single point with Bader charges (20 atoms, 200 k-points): 8 s on 16 vCPUs (AMD EPYC)."]}}